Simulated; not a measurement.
{"formula": "MoS2", "space_group": "P6_3/mmc", "property": "a dopant's or impurity's charge states, levels and formation energy", "of": {"defect": "interstitial Co"}, "series": ["Guests between the atoms in MoS2 (P6_3/mmc)", "Co between the atoms in different crystals"], "results": {"r²SCAN+rVV10": {"method": {"name": "r²SCAN+rVV10 supercell at one k-point, searched from several starting structures in PBEsol, corrected for its size, and set against HSE06's band edges, with the energies of the states that are stable or nearly so from a larger supercell of 114 atoms at four k-points", "program": "VASP 6.6.1 for the supercells and the alignment of the band edges, and our DFT code for the host's permittivities, gap in HSE06 and competing phases, with our own scripts for the search, the relaxations and the size correction", "known_error": "As it's run here, against 10 measured levels of interstitials (all in Si or Ge), this method was 0.08 eV off on average, or 7% of the gap (18% at worst), where guessing mid-gap is 27% off. Any that it didn't find in the gap (2) count as at its edge. That passed our mark. The tests of the method as it's run here weren't blind: the calculation, and our rules for which values count, were refined after results on those cases had been seen, though nothing was fitted to them. Formation energies were checked only for 8 interstitial 3d metals in Si, and were 0.43 eV (16%) from measured ones on average, and mostly too low.", "formation_energies": "They are VASP's, all lowered by 0.01 eV, which is our DFT code's difference from it on single points at a charge of 0, each with its own elements. That is because VASP's PAW files here are lighter."}, "values": {"host_band_gap_in_HSE06_eV": 1.48, "stable_charges": [1, 0, -1], "transition_levels": [{"charges": "+1/0", "above_valence_band_eV": 0.59, "below_conduction_band_eV": 0.89}, {"charges": "0/-1", "above_valence_band_eV": 0.88, "below_conduction_band_eV": 0.6}], "formation_energy_with_fermi_level_at_valence_band_top_eV": {"+2": 0.79, "+1": 0.57, "0": 1.15, "-1": 2.03}, "formation_energy_with_fermi_level_in_mid_gap_eV": 1.15, "growth_for_these_energies": {"favours_the_defect": "most", "chemical_potentials_from_elements_at_0_K_eV": {"Co": 0.0}, "in_equilibrium_with": ["elemental Co"]}, "unpaired_electrons": {"+1": 2, "0": 1, "-1": 0}}, "bader_charges": {"method": "Bader's partition of r²SCAN+rVV10's density in our DFT code, on VASP's structures and spins, in units of e. They are usually much smaller than formal charges.", "by_the_cell's_charge": {"+1": {"guest": 0.71, "nearest_neighbours": [{"element": "S", "count": 4, "mean_charge": -0.74, "in_the_perfect_crystal": -0.66}]}, "0": {"guest": 0.53, "nearest_neighbours": [{"element": "S", "count": 4, "mean_charge": -0.73, "in_the_perfect_crystal": -0.66}]}, "−1": {"guest": 0.42, "nearest_neighbours": [{"element": "S", "count": 4, "mean_charge": -0.73, "in_the_perfect_crystal": -0.66}]}}}, "second_code": {"method": "Our DFT code repeated the stable states in r²SCAN+rVV10 as single points on VASP's structures and spins, with its own PAW files and its own energies of the elements. It then searched each for a lower electronic state, with the spin free and the atoms held. The structures, the band edges, any change in a larger supercell and any hydrogen-like estimate are taken from the first calculation, so those aren't checked.", "levels_above_valence_band": {"(+1/0)": {"VASP_eV": 0.59, "dft_eV": 0.61, "difference_as_percent_of_the_gap": 1.8}, "(0/−1)": {"VASP_eV": 0.88, "dft_eV": 0.89, "difference_as_percent_of_the_gap": 0.6}}, "formation_energy_from_the_elements_in_mid_gap": {"VASP_eV": 1.16, "dft_eV": 1.15, "difference_as_percent": -0.6}, "search_by_charge": {"+1": "It found no state more than 0.05 eV lower.", "0": "It found no state more than 0.05 eV lower.", "−1": "It found no state more than 0.05 eV lower."}}, "g0w0": {"method": "Our DFT code ran G₀W₀ from r²SCAN, without spin–orbit coupling, on the host's own cell, with a k-mesh of 5×5×2, and on the defect's closed shells, with the supercell's 54 sites and one k-point. A closed shell's quasiparticle gives the level with the atoms held, and our own code corrects that for the cell's size, taking its charge as a point. It also adds the change that treating the layers as dielectric slabs makes to r²SCAN+rVV10's level in that cell. VASP's energy of the relaxation that follows is added where an electron leaves, and subtracted where one arrives. A level that takes several electrons at once is the mean of its steps. These levels weren't converged in the cell's size or checked against measurements, and a d or f level can depend strongly on the functional from which G₀W₀ starts.", "host's_gap_eV": 1.41, "levels": {"(0/−1)": {"r²SCAN+rVV10's_level_as_percent_of_HSE06's_gap": 59, "G₀W₀'s_level_above_its_valence_band_eV": 0.81, "as_percent_of_its_gap": 57, "steps": [{"from_charge": -1, "to_charge": 0, "G₀W₀'s_level_with_the_atoms_held_eV": 0.74, "r²SCAN+rVV10's_relaxation_energy_eV": 0.09, "change_in_a_larger_supercell_eV": -0.02}]}}}}, "HSE06": {"method": {"name": "HSE06 supercell at one k-point, with the atoms relaxed from where r²SCAN+rVV10 left them after a search in PBEsol, and also from where the other hybrid did, and corrected for its size, with r²SCAN+rVV10's changes of energy in a larger supercell of 114 atoms at four k-points", "program": "Our DFT code, after the semilocal runs in VASP 6.6.1, with our own scripts for the search, the relaxations and the size correction", "known_error": "As it's run here, against 9 measured levels of interstitials (all in Si or Ge), this method was 0.13 eV off on average, or 12% of the gap (28% at worst), where guessing mid-gap is 26% off. Any that it didn't find in the gap (2) count as at its edge. That missed our pass mark, since it lacked over a fifth of the levels. It gave no value for 1 more. The tests of the method as it's run here weren't blind: the calculation, and our rules for which values count, were refined after results on those cases had been seen, though nothing was fitted to them."}, "values": {"host_band_gap_eV": 1.35, "stable_charges": [1, 0], "transition_levels": [{"charges": "+1/0", "above_valence_band_eV": 1.06, "below_conduction_band_eV": 0.29}], "capture_of_a_carrier": {"check_of_the_relaxation_energy": {"method": "r²SCAN+rVV10 in VASP, on its own structures, corrected for each cell's size", "in_the_first_supercell_at_one_k_point_eV": 0.21, "in_114_atoms_with_four_k_points_eV": 0.18}, "charge_before": 0, "captures": "hole", "zero_phonon_line_eV": 1.06, "relaxation_energy_eV": 0.1, "mean_phonon_energy_meV": 37, "huang_rhys_factor": 2.8, "classical_barrier_to_nonradiative_capture_eV": 2.17, "emission_peak_if_radiative_eV": 0.95, "emission_width_at_300_K_eV": 0.19}}}, "DD-RSH-CAM": {"method": {"name": "DD-RSH-CAM supercell at one k-point, with the atoms relaxed from where r²SCAN+rVV10 left them after a search in PBEsol, and also from where the other hybrid did, and corrected for its size, with r²SCAN+rVV10's changes of energy in a larger supercell of 114 atoms at four k-points", "program": "Our DFT code, after the semilocal runs in VASP 6.6.1, with our own scripts for the search, the relaxations and the size correction", "known_error": "As it's run here, against 9 measured levels of interstitials (all in Si or Ge), this method was 0.23 eV off on average, or 20% of the gap (54% at worst), and mostly too high, where guessing mid-gap is 26% off. Any that it didn't find in the gap (2) count as at its edge. That missed our pass mark, since it lacked over a fifth of the levels. It gave no value for 1 more. The tests of the method as it's run here weren't blind: the calculation, and our rules for which values count, were refined after results on those cases had been seen, though nothing was fitted to them."}, "values": {"host_band_gap_eV": 1.38, "stable_charges": [2, 1, 0, -1], "transition_levels": [{"charges": "+2/+1", "above_valence_band_eV": 0.6, "below_conduction_band_eV": 0.77}, {"charges": "+1/0", "above_valence_band_eV": 1.16, "below_conduction_band_eV": 0.21}, {"charges": "0/-1", "above_valence_band_eV": 1.37, "below_conduction_band_eV": 0.01}], "capture_of_a_carrier": {"check_of_the_relaxation_energy": {"method": "r²SCAN+rVV10 in VASP, on its own structures, corrected for each cell's size", "in_the_first_supercell_at_one_k_point_eV": 0.03, "in_114_atoms_with_four_k_points_eV": 0.07}, "charge_before": 2, "captures": "electron", "zero_phonon_line_eV": 0.77, "relaxation_energy_eV": 0.07, "mean_phonon_energy_meV": null, "huang_rhys_factor": null, "classical_barrier_to_nonradiative_capture_eV": null, "emission_peak_if_radiative_eV": 0.7, "emission_width_at_300_K_eV": 0.14}}}}, "formation_energy_from_the_elements_in_mid_gap": {"about": "The guest comes from its element at 0 K, and any atom that it replaces returns to its own, so no compound limits their chemical potentials. The Fermi level is in the middle of HSE06's gap, and each method has its own lowest charge there. The elements have r²SCAN's structures and magnetic orders in each method, but for weak moments and moves worth under 0.05 eV, and any change that r²SCAN found in a larger supercell is added in each. Unless it's noted otherwise, the r²SCAN and rev-vdW-DF2 values are VASP's, shifted by our DFT code's difference from it on single points in r²SCAN. The HSE06 value comes from the same code and supercells as its levels, with no dispersion forces. The rev-vdW-DF2 value comes from single points in VASP on r²SCAN's structures and spins, at each charge within 0.5 eV of the lowest in r²SCAN. HSE06's and rev-vdW-DF2's formation energies haven't been checked against measurements. The charge in mid-gap is 0 in r²SCAN+rVV10, +1 in HSE06, −1 in rev-vdW-DF2. HSE06's value rests on elemental Co, and a hybrid is poorly suited to a magnetic metal.", "r²SCAN+rVV10": {"program": "VASP, shifted towards our DFT code", "charge": 0, "energy_eV": 1.15}, "HSE06": {"program": "our DFT code", "charge": 1, "energy_eV": 0.83, "by_charge_with_fermi_level_at_valence_band_top_eV": {"+1": 0.16, "0": 1.21}}, "rev-vdW-DF2": {"program": "VASP, shifted towards our DFT code", "charge": -1, "energy_eV": 1.07}, "agreement": {"on_the_sign": "they agree", "spread_eV": 0.32, "spread_as_percent_of_the_mean_size": 31}}, "explaining_quantities": {"about": "These are for the first supercell, and the charges that came out stable, except those whose energy is only an estimate. Each functional relaxes from the last one's structure, and stops once it's predicted to gain under 8 meV more (16 in r²SCAN, after its first step), so distances may be a few hundredths of an Å off its own minimum, or still the last one's. One k-point can split bonds that should be equal, by as much as 6% for a soft centre in a narrow gap, and so a splitting of that size doesn't show a real distortion. A guest's move off its site may be false too. Orbitals are Kohn–Sham ones at the supercell's one k-point, which misses the band edges, and count from that functional's own valence-band top with no correction for the cell's charge, so they aren't transition levels. The nearest atoms needn't all be bonded.", "host_band_edges_on_r²SCAN+rVV10's_structure_with_the_mean_potentials_aligned": {"r²SCAN+rVV10": {"valence_band_top_eV": 0.0, "conduction_band_bottom_eV": 1.02}, "HSE06": {"valence_band_top_eV": -0.29, "conduction_band_bottom_eV": 1.19}}, "host_static_permittivity_in_r²SCAN_principal_values": [5.8, 14.8, 14.8], "r²SCAN+rVV10": {"moments_and_shares": "within VASP's atomic spheres", "by_charge": {"+1": {"nearest_atoms_Å": {"S": [2.12, 2.15, 2.18, 2.2]}, "largest_move_of_a_host_atom_Å": 0.09, "the_cell's_moment_μB": 2, "moment_on_the_guest_μB": 1.61, "highest_filled_orbital": {"eV": -0.29, "percent_on_the_guest": 5}, "lowest_empty_orbital": {"eV": 0.55, "percent_on_the_guest": 50}}, "0": {"nearest_atoms_Å": {"S": [2.1, 2.1, 2.11, 2.11]}, "largest_move_of_a_host_atom_Å": 0.04, "the_cell's_moment_μB": 1, "moment_on_the_guest_μB": 0.8, "highest_filled_orbital": {"eV": 0.09, "percent_on_the_guest": 62}, "lowest_empty_orbital": {"eV": 0.65, "percent_on_the_guest": 36}}, "-1": {"no_atom_moved_in_this_functional": true, "nearest_atoms_Å": {"S": [2.07, 2.09, 2.1, 2.11], "Mo": [2.55]}, "largest_move_of_a_host_atom_Å": 0.09, "the_cell's_moment_μB": 0, "highest_filled_orbital": {"eV": 0.35, "percent_on_the_guest": 35}, "lowest_empty_orbital": {"eV": 1.28, "percent_on_the_guest": 1}}}}, "HSE06": {"moments_and_shares": "Hirshfeld's and Voronoi's, in our DFT code", "by_charge": {"+1": {"nearest_atoms_Å": {"S": [2.15, 2.21, 2.25, 2.29]}, "largest_move_of_a_host_atom_Å": 0.16, "the_cell's_moment_μB": 2, "moment_on_the_guest_μB": 1.81, "highest_filled_orbital": {"eV": -0.33, "percent_on_the_guest": 2}, "lowest_empty_orbital": {"eV": 1.42, "percent_on_the_guest": 11}}, "0": {"nearest_atoms_Å": {"S": [2.13, 2.18, 2.24, 2.24], "Mo": [2.65]}, "largest_move_of_a_host_atom_Å": 0.13, "the_cell's_moment_μB": 1, "moment_on_the_guest_μB": 1.59, "highest_filled_orbital": {"eV": 0.91, "percent_on_the_guest": 17}, "lowest_empty_orbital": {"eV": 1.68, "percent_on_the_guest": 1}}}}, "DD-RSH-CAM": {"moments_and_shares": "Hirshfeld's and Voronoi's, in our DFT code", "by_charge": {"+2": {"nearest_atoms_Å": {"S": [2.21, 2.3, 2.31, 2.31]}, "largest_move_of_a_host_atom_Å": 0.26, "the_cell's_moment_μB": 3, "moment_on_the_guest_μB": 2.68, "highest_filled_orbital": {"eV": -0.33, "percent_on_the_guest": 0}, "lowest_empty_orbital": {"eV": 1.2, "percent_on_the_guest": 17}}, "+1": {"nearest_atoms_Å": {"S": [2.17, 2.23, 2.29, 2.32]}, "largest_move_of_a_host_atom_Å": 0.2, "the_cell's_moment_μB": 2, "moment_on_the_guest_μB": 2.0, "highest_filled_orbital": {"eV": -0.24, "percent_on_the_guest": 33}, "lowest_empty_orbital": {"eV": 1.54, "percent_on_the_guest": 5}}, "0": {"nearest_atoms_Å": {"S": [2.18, 2.22, 2.29, 2.29]}, "largest_move_of_a_host_atom_Å": 0.16, "the_cell's_moment_μB": 1, "moment_on_the_guest_μB": 1.98, "highest_filled_orbital": {"eV": 1.03, "percent_on_the_guest": 4}, "lowest_empty_orbital": {"eV": 1.66, "percent_on_the_guest": 0}}, "-1": {"nearest_atoms_Å": {"S": [2.22, 2.25, 2.26, 2.28], "Mo": [2.71]}, "largest_move_of_a_host_atom_Å": 0.18, "the_cell's_moment_μB": 0, "moment_on_the_guest_μB": -2.4, "highest_filled_orbital": {"eV": 0.79, "percent_on_the_guest": 10}, "lowest_empty_orbital": {"eV": 1.59, "percent_on_the_guest": 7}}}}}, "structure": {"host": {"relaxed_in": "r²SCAN+rVV10", "relaxed_by": "our DFT code", "cell": {"a": 3.173, "c": 12.436}, "sites": [["Mo", "2c", "1/3", "2/3", 0.25], ["S", "4f", "1/3", "2/3", 0.6249]], "starting_structure": "a measured one from the Crystallography Open Database"}, "defect_in_r²SCAN+rVV10": {"supercell_vectors_Å": [[9.52, 0.0, 0.0], [4.76, 8.244, 0.0], [0.0, 0.0, 12.436]], "the_16_nearest_atoms_from_the_guest_by_charge_Å": {"+1": [["S", 0.09, 0.0, -2.12], ["S", -1.57, -0.97, 1.11], ["S", 0.11, 1.87, 1.11], ["S", 1.68, -0.91, 1.1], ["Mo", 0.07, 0.0, 2.69], ["S", -3.09, -0.01, -2.05], ["S", -1.5, 2.74, -2.05], ["S", -1.51, -2.75, -2.05], ["S", -3.09, 1.83, 1.1], ["S", 1.66, 2.74, -2.05], ["S", 1.67, -2.75, -2.05], ["S", 0.08, -3.67, 1.11], ["S", 3.25, -0.01, -2.05], ["S", 3.26, 1.84, 1.11], ["Mo", -1.52, -0.93, -3.62], ["Mo", 0.08, 1.85, -3.62]], "0": [["S", 0.01, 0.01, -2.1], ["S", -1.6, -0.92, 1.0], ["S", 1.62, -0.91, 1.0], ["S", 0.02, 1.86, 1.01], ["Mo", 0.01, 0.0, 2.62], ["S", -3.16, 0.0, -2.08], ["S", -1.58, -2.74, -2.08], ["S", -1.57, 2.76, -2.08], ["S", 0.02, -3.65, 1.03], ["S", 1.6, -2.74, -2.08], ["S", -3.16, 1.84, 1.04], ["S", 3.18, 0.0, -2.08], ["S", 1.59, 2.75, -2.08], ["S", 3.18, 1.84, 1.03], ["Mo", -1.58, -0.91, -3.64], ["Mo", 1.61, -0.92, -3.64]], "-1": [["S", 0.01, 0.01, -2.07], ["S", -1.62, -0.93, 0.94], ["S", 0.03, 1.88, 0.93], ["S", 1.65, -0.92, 0.94], ["Mo", 0.01, 0.0, 2.55], ["S", 0.02, -3.65, 1.01], ["S", -3.15, 1.85, 1.01], ["S", -3.15, 0.0, -2.11], ["S", -1.57, -2.73, -2.11], ["S", -1.57, 2.76, -2.11], ["S", 1.6, -2.74, -2.11], ["S", 3.18, 0.01, -2.11], ["S", 1.6, 2.75, -2.11], ["S", 3.19, 1.85, 1.01], ["Mo", -3.17, 0.02, 2.57], ["Mo", -1.57, -2.75, 2.57]]}}}, "notes": {"on all the methods": ["Charges from +3 to −1 were calculated, in a supercell of 54 atoms whose images lie 9.5 Å apart. There, at one mean-value k-point, away from Γ, VASP relaxed 80 defect structures with PBEsol, and then, with r²SCAN+rVV10, the best at each charge that the defect held. A relaxation stops, often at its first step in the second functional, once it is predicted to gain under 4 meV more in the first or 8 meV in the second (16 after its first step), and that gain is counted. One that runs out of steps may have up to 50 meV left. The size correction (after Kumagai and Oba) uses a static permittivity of 5.8 to 14.8 by axis. That correction takes the crystal as uniform, and served for the search's comparisons of sites, structures and spins in PBEsol and r²SCAN+rVV10, and for relaxation energies. For the formation energies and levels it was then replaced, in each functional and supercell, by a like correction for a Gaussian charge in a stack of dielectric slabs, one for each layer, with 0.7 Å of vacuum between them and the same overall permittivities. That includes a dipole across the nearest gap between layers, whose size was matched to the far atoms' potentials. None of the tests against measurements used the slabs. Of the structures in PBEsol, 48 began from random places, at charges of +2, +1, 0 and −1. Where PBEsol left other forms near the best there, the lowest few were relaxed in r²SCAN+rVV10 too. Last, two in PBEsol began from the best structure of a nearby charge. That stage found no clearly lower state that is counted.", "Only its likeliest places and some random ones were calculated, so a lower one may have been missed.", "A guest that takes a host atom's site, and leaves that atom between the others, can count as this defect too, but the search often misses such forms. The values aren't compared with those of the two as separate defects, which may cost less.", "Only the nearest neighbours are listed, so longer bonds may be left out.", "Every value leaves out spin–orbit coupling, which in r²SCAN+rVV10 hardly changes the host's gap.", "The host was relaxed with its symmetry kept. On a coarser k-mesh that both codes took, VASP's gap with the supercell's PAW files differs from our DFT code's in HSE06 by +0.013 eV (+0.9%), and in DD-RSH-CAM by +0.011 eV (+0.7%).", "DD-RSH-CAM's share of exact exchange comes from the electronic permittivity in r²SCAN, and wasn't made self-consistent. Fitted to the screening in the random-phase approximation on r²SCAN's bands, its inverse range is 1.39 Å⁻¹.", "The search can still miss a lower structure. In 91 settled defects of a random sample, twelve further random starting structures at each charge that they held lowered the least energy at some Fermi level by over 0.1 eV in 11, in r²SCAN's first supercell. The median of those falls was 0.4 eV (17% of the gap), and the largest 1.9 eV. Counting unstable charges too, 27 of 424 states fell by over 0.1 eV. This record's values include no such further random structures.", "To scale any error here, 0.1 eV is 6.8% of this crystal's gap in HSE06. The tests and other runs of ours that the methods' notes cite mostly used earlier builds of the programs."], "on r²SCAN+rVV10": ["Aligned by the mean electrostatic potential, HSE06's valence-band top lies 0.29 eV below r²SCAN+rVV10's, and its conduction-band bottom 0.17 eV above r²SCAN+rVV10's, whose gap is 1.02 eV with the supercell's settings. Unless it is said below, a deep level stays put while those edges move, so its depth changes by that edge's shift.", "With r²SCAN+rVV10, VASP also relaxed the states that are stable or nearly so in a larger supercell, of 114 atoms whose images lie 13.8 Å apart, and corrected them likewise. That changed their energies by +0.02 eV at +2, +0.02 eV at +1, 0.00 eV at 0 and −0.01 eV at −1. In that cell they and the perfect crystal were last relaxed with four k-points in place of one, which by itself changed their energies by up to 0.02 eV. The results include those changes, while the structures and the relaxation that follows a capture are the first cell's. Any other charge takes the change of the nearest one that was repeated. Counting from the valence-band top, the first cell alone gave (+1/0) at 0.60 eV; (0/−1) at 0.89 eV.", "At a charge of +1, with two unpaired electrons and 74% of the atoms' spin on one Co, it has 4 S at 2.12 to 2.20 Å. At a charge of 0, with one unpaired electron and 59% of the atoms' spin on one Co, it has 4 S at 2.11 Å. At a charge of −1, it has 4 S at 2.07 to 2.11 Å.", "At a charge of −1 the defect can capture a hole from the valence-band top, which frees 0.88 eV. The atoms then move, by 0.9 amu^½ Å in mass-weighted distance, and give 0.09 eV to phonons, so the emission peaks at 0.79 eV. By the forces that set off that motion, the phonons' mean energy is 39 meV, and so the Huang–Rhys factor is 2.3. That makes the band 0.14 eV wide at half its height in the cold, and 0.17 eV at 300 K. The two states' parabolas cross 1.7 eV up, which is the classical barrier to capture without light. Any error in HSE06's gap passes into these energies. Stiff modes rule the phonons' mean energy, so the Huang–Rhys factor is a lower bound. This isn't the light of a transition within Co's own d or f shells, which wasn't calculated. In our tests of an earlier version of this method in GaN, emission peaks were 0.15 to 0.9 eV too low, or 4 to 26% of its gap.", "Each layer's mean position in its plane was held, since in a supercell one defect can make whole layers slide, as it couldn't in a large crystal. Where Co has a partly filled d or f shell, its levels are less sure, since r²SCAN misplaces such a shell.", "With the Fermi level at the valence-band top, the formation energy is 2.60 eV at a charge of +3. By these runs that charge is never stable, and in a larger cell the defect may not keep it.", "The chemical potentials rest on energies at 0 K in r²SCAN+rVV10, by our DFT code, of the elements, the host and any competing phases, each relaxed within its symmetry and searched for lower magnetic states in small cells. Those phases were picked from lists of known and predicted crystals by earlier calculations and learned potentials' estimates, so one may have been missed. Unmeasured cells that seem to be only the host with a little of the guest weren't counted."], "on HSE06": ["Our DFT code then relaxed the perfect cell and eight of the defect's structures in HSE06, on the same lattice but without dispersion forces. The perfect cell's atoms moved by up to 0.02 Å, which gained 0.14 eV, and the defect's structures were given the same moves beforehand. The valence-band top and the gap of 1.35 eV are HSE06's by our DFT code for the crystal's own cell, whose atoms were relaxed likewise, but on a k-mesh and with its symmetry kept. That narrowed the gap by 0.13 eV.", "At each structure's end our DFT code searched for a lower electronic state, with the net spin free. The atoms were held in that search, so it can miss a state that is lower only once they have moved. At a charge of +3 it found a state 1.52 eV lower, with a net moment of 2.0 μB, which isn't counted, since a carrier is in a band or a wide orbital there, which gains too much by exchange with itself in so small a cell.", "At a charge of 0 the defect was also relaxed from the structure and spin that it has in DD-RSH-CAM, which gave the state that counts, whose gain on relaxing is from there. At a charge of −1 the defect was also relaxed from the structure and spin that it has in DD-RSH-CAM, which gave no clearly lower state that it holds tightly.", "With r²SCAN+rVV10, VASP also relaxed the states that are stable or nearly so in a larger supercell, of 114 atoms whose images lie 13.8 Å apart, and corrected them likewise. That changed their energies by +0.02 eV at +2, +0.02 eV at +1, 0.00 eV at 0 and −0.01 eV at −1. In that cell they and the perfect crystal were last relaxed with four k-points in place of one, which by itself changed their energies by up to 0.02 eV. HSE06 wasn't run in that cell, and its energies at those charges are given the same changes. Any other charge takes the change of the nearest one that was repeated.", "As the Fermi level rises through the gap, the defect's charge goes from +1 to 0. (+1/0) lies 1.06 eV above the valence-band top and 0.29 eV below the conduction-band bottom. No negative state was found to be stable in the gap (though the crossing (0/−1) lies only 0.01 eV inside the conduction band).", "Counting from the valence-band top, the study from r²SCAN+rVV10's energies, in HSE06's gap of 1.48 eV on r²SCAN's structure, has (+1/0) at 0.59 eV; (0/−1) at 0.88 eV.", "At a charge of +1, with two unpaired electrons and 80% of the atoms' spin on one Co, it has 4 S at 2.15 to 2.29 Å. At a charge of 0, with one unpaired electron and 68% of the atoms' spin on one Co, it has 4 S at 2.13 to 2.24 Å.", "The defect's own relaxation in HSE06 gained 0.02 eV at +3, 0.07 eV at +2, 0.08 eV at +1, 0.07 eV at 0 and 0.01 eV at −1.", "At a charge of 0 the defect can capture a hole from the valence-band top, which frees 1.06 eV. The atoms then move, by 1.4 amu^½ Å in mass-weighted distance, and give 0.10 eV to phonons, so the emission peaks at 0.95 eV. By the forces that set off that motion, the phonons' mean energy is 37 meV, and so the Huang–Rhys factor is 2.8. That makes the band 0.15 eV wide at half its height in the cold, and 0.19 eV at 300 K. The two states' parabolas cross 2.2 eV up, which is the classical barrier to capture without light. Any error in HSE06's gap passes into these energies. Stiff modes rule the phonons' mean energy, so the Huang–Rhys factor is a lower bound. This isn't the light of a transition within Co's own d or f shells, which wasn't calculated. This hybrid's light, as it's calculated here, wasn't checked against measurement.", "Each layer's mean position in its plane was held, since in a supercell one defect can make whole layers slide, as it couldn't in a large crystal. Where Co has a partly filled d or f shell, its levels are less sure, since its starting structures and spins come from semilocal functionals, and a hybrid too can misplace such a shell."], "on DD-RSH-CAM": ["Our DFT code then relaxed the perfect cell and eight of the defect's structures in DD-RSH-CAM, on the same lattice but without dispersion forces. The perfect cell's atoms moved by up to 0.02 Å, which gained 0.14 eV, and the defect's structures were given the same moves beforehand. The valence-band top and the gap of 1.38 eV are DD-RSH-CAM's by our DFT code for the crystal's own cell, whose atoms were relaxed likewise, but on a k-mesh and with its symmetry kept. That narrowed the gap by 0.11 eV. DD-RSH-CAM's share of exact exchange falls from 100% at short range to 8% at long range, which is the inverse of the crystal's electronic permittivity, and is half way between at 0.3 Å. Where a band edge is made of d levels whose shell isn't full, DD-RSH-CAM's gap can be far too wide: by 1 to 3 eV in the monoxides from MnO to NiO (Liu et al., 2020, J. Phys.: Condens. Matter 32, 015502). In our tests it is 0.7 eV too wide in TiO₂, whose shell is empty, and in LiCoO₂, whose cobalt has no moment, it is 6.5 eV where HSE06 gives 4.2.", "At each structure's end our DFT code searched for a lower electronic state, with the net spin free. The atoms were held in that search, so it can miss a state that is lower only once they have moved. At a charge of +3 it found a state 3.17 eV lower, with a net moment of 4.0 μB, which isn't counted, since a carrier is in a band or a wide orbital there, which gains too much by exchange with itself in so small a cell. At a charge of −1 the state that counts is that search's, with opposed moments and no net spin, and lies 1.68 eV below the state with no net spin from which the search began, which is part of its gain on relaxing.", "At a charge of 0 the defect was also relaxed from the structure and spin that it has in HSE06, which gave no clearly lower state that it holds tightly. At a charge of −1 the defect was also relaxed from the structure and spin that it has in HSE06, which gave no clearly lower state that it holds tightly.", "With r²SCAN+rVV10, VASP also relaxed the states that are stable or nearly so in a larger supercell, of 114 atoms whose images lie 13.8 Å apart, and corrected them likewise. That changed their energies by +0.02 eV at +2, +0.02 eV at +1, 0.00 eV at 0 and −0.01 eV at −1. In that cell they and the perfect crystal were last relaxed with four k-points in place of one, which by itself changed their energies by up to 0.02 eV. DD-RSH-CAM wasn't run in that cell, and its energies at those charges are given the same changes. Any other charge takes the change of the nearest one that was repeated.", "As the Fermi level rises through the gap, the defect's charge goes from +2 to +1, then 0, then −1. (+2/+1) lies 0.60 eV above the valence-band top and 0.77 eV below the conduction-band bottom. (+1/0) lies 1.16 eV above the valence-band top and 0.21 eV below the conduction-band bottom. (0/−1) lies 1.37 eV above the valence-band top and 0.01 eV below the conduction-band bottom.", "Counting from the valence-band top, the study from r²SCAN+rVV10's energies, in HSE06's gap of 1.5 eV, has (+1/0) at 0.59 eV; (0/−1) at 0.88 eV. That puts (+1/0) 0.89 eV and (0/−1) 0.60 eV below HSE06's conduction-band bottom.", "At a charge of +2, with three unpaired electrons and 85% of the atoms' spin on one Co, it has 4 S at 2.21 to 2.31 Å. At a charge of +1, with two unpaired electrons and 84% of the atoms' spin on one Co, it has 4 S at 2.17 to 2.32 Å. At a charge of 0, with one unpaired electron and 64% of the atoms' spin on one Co, it has 4 S at 2.18 to 2.29 Å. At a charge of −1, it has 4 S at 2.22 to 2.28 Å and 1 Mo at 2.71 Å.", "The defect's own relaxation in DD-RSH-CAM gained 0.11 eV at +3, 0.23 eV at +2, 0.18 eV at +1, 0.49 eV at 0 and 1.69 eV at −1.", "At a charge of +2 the defect can capture an electron from the conduction-band bottom, which frees 0.77 eV. The atoms then move, by 1.3 amu^½ Å in mass-weighted distance, and give 0.07 eV to phonons, so the emission peaks at 0.70 eV. They relax too little within the cell for the phonons' energy to be told from noise, but by a classical estimate the band is 0.14 eV wide at half its height at 300 K. As it came, that energy is 39 meV, for a Huang–Rhys factor of 1.8, which is only for information. The two states' parabolas cross 1.7 eV up, which is the classical barrier to capture without light. Any error in DD-RSH-CAM's gap passes into these energies. This isn't the light of a transition within Co's own d or f shells, which wasn't calculated. With so little relaxation the barrier can't be told from noise either. This hybrid's light, as it's calculated here, wasn't checked against measurement.", "Each layer's mean position in its plane was held, since in a supercell one defect can make whole layers slide, as it couldn't in a large crystal. Where Co has a partly filled d or f shell, its levels are less sure, since its starting structures and spins come from semilocal functionals, and a hybrid too can misplace such a shell.", "The charge 0 is stable by only 0.11 eV, which is within this method's error, so it may not be stable at all. The level (0/−1) lies so near the conduction-band bottom that the charge −1 may not be stable."]}, "run_times": ["HSE06 single point, with a search for lower states, in our DFT code (54 atoms): 13 s on one H200.", "HSE06 relaxation, with a search for lower states, in our DFT code (54 atoms): 15 s on one H200.", "HSE06 band edges of the host in our DFT code, 2 runs (6 atoms): 7 to 14 s each on 16 vCPUs (AMD EPYC, Intel Xeon).", "HSE06 relaxation of the host's own cell in our DFT code (6 atoms): 13 s on 8 vCPUs (AMD EPYC).", "HSE06 relaxation, with a search for lower states, in our DFT code, 8 runs (55 atoms): 565 to 2,594 s each on 8 vCPUs (AMD EPYC, Intel Xeon).", "DD-RSH-CAM single point, with a search for lower states, in our DFT code (54 atoms): 23 s on one H200.", "DD-RSH-CAM relaxation, with a search for lower states, in our DFT code (54 atoms): 13 s on one H200.", "DD-RSH-CAM band edges of the host in our DFT code, 2 runs (6 atoms): 8 to 22 s each on 16 vCPUs (AMD EPYC, Intel Xeon).", "DD-RSH-CAM relaxation of the host's own cell in our DFT code (6 atoms): 11 s on 8 vCPUs (AMD EPYC).", "DD-RSH-CAM relaxation, with a search for lower states, in our DFT code, 9 runs (54 to 55 atoms): 303 to 6,772 s each on 8 vCPUs (AMD EPYC, Intel Xeon).", "HSE06 single point, with a search for lower states, in our DFT code (55 atoms): 468 s on 8 vCPUs (AMD EPYC).", "DD-RSH-CAM single point, with a search for lower states, in our DFT code (55 atoms): 2,714 s on 8 vCPUs (AMD EPYC).", "HSE06 single point of a reference in our DFT code (2 atoms): 239 s on 8 vCPUs (AMD EPYC).", "r²SCAN+rVV10 single point, with a search for lower states, in our DFT code, 4 runs (54 to 55 atoms): 61 to 147 s each on 8 vCPUs (AMD EPYC).", "r²SCAN+rVV10 single point of a reference in our DFT code (2 atoms): 22 s on 8 vCPUs (AMD EPYC).", "G₀W₀ of the host in our DFT code (6 atoms): 8 s on 16 vCPUs (AMD EPYC).", "G₀W₀ of a doped supercell in our DFT code (55 atoms): 81 s on 16 vCPUs (AMD EPYC)."]}